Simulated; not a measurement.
{"formula": "La2Si2O7", "space_group": "P-1", "property": "Seebeck coefficient against doping and temperature", "of": {"carriers": "holes"}, "method": {"name": "Boltzmann equation at a constant relaxation time, on r²SCAN's bands with spin–orbit coupling", "program": "The DFT code and BoltzTraP2 26.3.1", "known_error": "In our only tests with gaps over 1 eV in r²SCAN, on three oxides and TiCoSb, whose gaps reach 2.2 eV, it fell short of all 14 measured coefficients, typically by a third. Our checks add no k-points between the lines that a note describes, so a value can occasionally be off by several times what they show, above all where many bands cross near an edge, as in a supercell."}, "notes": ["Each mass is that of one parabolic band with as many holes and the same conductivity or Seebeck coefficient.", "The values without an axis are for grains of all orientations side by side. In so low a symmetry the axes are the conductivity's principal ones, which are found anew at each doping and temperature.", "While one sign of carrier conducts, the coefficient depends on how the relaxation time changes with energy, and not on its length. The second set of values has scattering in proportion to the density of states, which in doped crystals missed measurements by more, nearly always falling short, and sometimes had the wrong sign.", "Doping only moves the Fermi level in the static crystal's bands, which is crude at 10²¹ per cm³. Phonon drag and polarons are left out, and whether the crystal can be so doped or so heated isn't calculated.", "The remaining notes are on the crystal's structure and ground state.", "The gap in r²SCAN is typically 20 to 30% too narrow, by our tests."], "caution": "Some of these results are doubtful; see the notes after them.", "values": {"net_doping_per_cm3": [1e+18, 1e+19, 1e+20, 1e+21], "seebeck_coefficient_microvolt_per_K": {"300 K": [707, 509, 310, 112], "600 K": [758, 559, 361, 161], "900 K": [795, 597, 398, 201]}, "seebeck_coefficient_with_scattering_by_density_of_states_microvolt_per_K": {"300 K": [684, 486, 290, 114], "600 K": [756, 558, 360, 164], "900 K": [789, 591, 392, 194]}, "seebeck_coefficient_by_axis_microvolt_per_K": {"best conducting": {"300 K": [710, 511, 313, 115], "600 K": [756, 557, 359, 158], "900 K": [786, 587, 388, 189]}, "second": {"300 K": [704, 505, 307, 109], "600 K": [765, 566, 368, 172], "900 K": [817, 619, 421, 228]}, "third": {"300 K": [697, 499, 300, 97], "600 K": [758, 560, 362, 166], "900 K": [815, 617, 419, 228]}}, "conductivity_over_relaxation_time_1e18_per_ohm_m_s": {"300 K": [0.0024, 0.024, 0.23, 1.8], "600 K": [0.0013, 0.013, 0.13, 1.1], "900 K": [0.00095, 0.0095, 0.094, 0.84]}, "conductivity_over_relaxation_time_by_axis_1e18_per_ohm_m_s": {"best conducting": {"300 K": [0.0051, 0.051, 0.49, 3.8], "600 K": [0.0029, 0.028, 0.28, 2.4], "900 K": [0.002, 0.02, 0.2, 1.7]}, "second": {"300 K": [0.0013, 0.013, 0.12, 0.92], "600 K": [0.00071, 0.0071, 0.07, 0.6], "900 K": [0.00054, 0.0054, 0.054, 0.49]}, "third": {"300 K": [0.00085, 0.0085, 0.082, 0.58], "600 K": [0.00045, 0.0045, 0.044, 0.36], "900 K": [0.00033, 0.0033, 0.033, 0.3]}}, "fermi_level_below_the_valence_band_top_eV": {"300 K": [-0.17, -0.11, -0.05, 0.02], "600 K": [-0.39, -0.27, -0.15, -0.02], "900 K": [-0.62, -0.44, -0.26, -0.07]}, "conductivity_mass_in_electron_masses": {"300 K": [12, 12, 12, 16], "600 K": [21, 21, 21, 25], "900 K": [30, 30, 30, 34]}, "seebeck_mass_in_electron_masses": {"300 K": [5.2, 5.2, 5.1, 4.1], "600 K": [3.9, 3.9, 3.8, 3.4], "900 K": [3.4, 3.4, 3.4, 3.2]}, "highest_power_factor_over_relaxation_time_1e10_W_per_m_K2_s": {"300 K": 3.1, "600 K": 3.0, "900 K": 3.4}, "doping_at_that_power_factor_per_cm3": {"300 K": 4e+20, "600 K": 7e+20, "900 K": 1e+21}, "seebeck_coefficient_at_that_power_factor_microvolt_per_K": {"300 K": 195, "600 K": 198, "900 K": 201}, "gap_of_these_bands_eV": 5.34}, "structure": {"cell": {"a": 6.82, "b": 6.875, "c": 12.517, "alpha": 82.84, "beta": 88.3, "gamma": 88.88}, "sites": [["La", "2i", 0.0809, 0.3337, 0.1558], ["La", "2i", 0.2377, 0.7152, 0.3517], ["La", "2i", 0.3226, 0.2631, 0.8615], ["La", "2i", 0.3692, 0.8671, 0.6394], ["Si", "2i", 0.1625, 0.8141, 0.0885], ["Si", "2i", 0.1634, 0.1942, 0.4118], ["Si", "2i", 0.2268, 0.3956, 0.6068], ["Si", "2i", 0.4302, 0.7844, 0.8962], ["O", "2i", 0.0037, 0.3266, 0.9517], ["O", "2i", 0.0182, 0.8663, 0.6546], ["O", "2i", 0.0608, 0.9817, 0.1499], ["O", "2i", 0.0766, 0.4155, 0.7086], ["O", "2i", 0.0926, 0.2832, 0.5242], ["O", "2i", 0.2937, 0.6384, 0.8385], ["O", "2i", 0.2974, 0.3521, 0.3363], ["O", "2i", 0.2995, 0.9035, 0.9827], ["O", "2i", 0.3035, 0.5971, 0.5423], ["O", "2i", 0.3085, 0.67, 0.1655], ["O", "2i", 0.3072, 0.0053, 0.447], ["O", "2i", 0.3804, 0.3151, 0.045], ["O", "2i", 0.4026, 0.2505, 0.6531], ["O", "2i", 0.4886, 0.9621, 0.8039]], "relaxed_in": "r²SCAN", "starting_structure": "a measured one from the Crystallography Open Database"}, "ground_state": {"method": "r²SCAN", "program": "dft", "energy_above_hull_meV_per_atom": 0, "magnetic_order": "none"}, "notes_on_the_results": {"notes": ["The holes are so heavy that they may hop rather than move in bands, which the calculation assumes.", "The bands have a gap of 5.34 eV, against a gap of 5.37 eV without spin–orbit coupling. r²SCAN puts empty f bands too low and filled ones too high, so these results would be unreliable if the narrow f bands of La lay near a band edge, which this calculation doesn't tell.", "The sums count the calculated bands' states within 1.2 eV of the band edges, with BoltzTraP2's limit on the Fermi function's argument (fd._FD_XMAX) set to 60. For the second set, our script finds the mean squared velocity at each energy in bins of 0.005 meV, on up to eight randomly shifted k-meshes.", "BoltzTraP2 interpolated the bands from 356 k-points that symmetry leaves distinct, and misses further points near the edges by about 1 meV. The crystal's lattice planes lie up to 12.4 Å apart, so each k-point near a band edge was put on a line of 16 across the zone, at right angles to those planes. As a check, the sums were repeated with lines of half as many, and with a Fourier series that is smoother from one line to the next, each time with other random shifts. That changes the given tables of Seebeck coefficients and conductivities by 5% or less, with a coefficient's size taken as at least 86 μV/K and at most 500.", "The highest power factor is sought among the dopings of 10¹⁷ to 10²¹ per cm³ that give the coefficient the carriers' own sign, and leave the Fermi level within 0.5 eV of the gap. At 900 K it is still rising at one of those limits."]}, "run_times": {"this_property": ["r²SCAN+SOC single point with band energies, 5 runs (44 atoms, 16 k-points): from 82 s (bands at 38 k-points) to 9.5 min (bands at 105 k-points) on 16 vCPUs, summing to 23 min.", "BoltzTraP2, band interpolation and Boltzmann transport, 3 runs (44 atoms, 68 bands): from 43 s (180 irreducible k-points) to 71 s (356 irreducible k-points) on 4 vCPUs (AMD EPYC), summing to 3.1 min.", "Together these used 6.2 vCPU-hours."]}}